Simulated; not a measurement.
{"formula": "BP4S3Br3", "space_group": "P2_1/m", "property": "band gap", "method": {"name": "HSE06, without phonons or spin–orbit coupling, but for the values that name the coupling", "program": "dft", "known_error": ""}, "notes": ["HSE06's band edges were sought on its k-mesh, at points where the ground state's bands lie at or near their edges, and where its own levels pointed to a narrower gap. So a place that symmetry doesn't fix is usually taken from those bands, and is only rough.", "Coordinates of k are in the reciprocal axes of the conventional cell."], "structure": {"cell": {"a": 6.26, "b": 10.548, "c": 8.838, "beta": 108.37}, "sites": [["B", "2e", 0.1819, 0.25, 0.2813], ["P", "2e", 0.1271, 0.25, 0.8371], ["P", "2e", 0.2481, 0.25, 0.5169], ["P", "4f", 0.4521, 0.1424, 0.8671], ["S", "2e", 0.9634, 0.25, 0.5897], ["S", "4f", 0.4326, 0.0946, 0.6321], ["Br", "2e", 0.4818, 0.25, 0.2418], ["Br", "4f", 0.0095, 0.0914, 0.2015]], "relaxed_in": "r²SCAN+rVV10", "starting_structure": "a calculated one from the Materials Project"}, "values": {"band_gap_eV": 3.51, "gap_type": "indirect, but nearly direct", "valence_top_at": "zone-boundary point k = (0, 0, 0.5)", "conduction_bottom_at": "near k = (0.29, 0, −0.6)", "least_direct_gap_eV": 3.53, "least_direct_gap_at": "zone-boundary point k = (0, 0, 0.5)", "band_gap_with_spin_orbit_eV": 3.5}, "ground_state": {"method": "r²SCAN+rVV10", "program": "dft", "energy_above_hull_meV_per_atom": 9, "band_gap_eV": 2.77, "magnetic_order": "none"}, "notes_on_the_results": {"notes": ["At their nearest, the two edges' k-points lie 0.29 Å⁻¹ apart.", "The gap with spin–orbit coupling is HSE06's, less the 0.01 eV that the coupling takes from the gap in r²SCAN on this structure."]}, "run_times": {"this_property": ["HSE06 single point with band energies (22 atoms, 24 k-points, bands at 7 k-points): 20 s on 32 vCPUs (AMD EPYC).", "r²SCAN single point (22 atoms, 20 k-points): 12 s on 4 vCPUs (AMD EPYC).", "r²SCAN single point (22 atoms, 72 k-points): 9 s on 16 vCPUs (AMD EPYC).", "r²SCAN single point with band energies, 2 runs (22 atoms, 20 k-points): 13 s (bands at 32 k-points) and 14 s (bands at 75 k-points) on 16 vCPUs (AMD EPYC).", "r²SCAN single point with band energies (22 atoms, 20 k-points, bands at 10 k-points): 13 s on 4 vCPUs (AMD EPYC).", "r²SCAN+SOC single point with band energies (22 atoms, 20 k-points, with a search for the band edges over many further k-points): 18 s on 16 vCPUs (AMD EPYC).", "Together these used 27 vCPU-minutes.", "Of these, the runs added for a study of the band edges with spin–orbit coupling (methods run: r²SCAN, r²SCAN+SOC) used 16 vCPU-minutes.", "A calculation may also rest on runs that weren't added for it."]}}